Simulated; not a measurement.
{"material": "amorphous Mg₀.₈Sc₀.₂O₀.₉₄N₀.₁ on InAs", "family": "amorphous insulators on silicon, germanium and other cubic channels", "design": {"channel": "InAs", "host": "Mg", "guest": "Sc", "share": 0.2, "nitrogen": 0.1}, "what": "one periodic stack of amorphous Mg₀.₈Sc₀.₂O₀.₉₄N₀.₁ and InAs(001), with two interfaces", "formula": "In48Mg76Sc19As40N11O100", "method": "A stack is periodic, with two abrupt interfaces on InAs(001), and has no native oxide, interlayer, hydrogen or fixed charge. Both of the channel's faces end in In. The insulator has just enough extra anions to take the electrons of the faces' cut bonds. The insulator was melted and quenched between the faces by the learned potential PET-MAD, with every mass set to 25 u, under restraints that keep the channel whole, its back bonds free of anions, the anions apart and the film unpolarised. Then r²SCAN relaxed it for up to about eight steps at one k-point, with the channel's inner planes held, and lined up the two sides by the potentials at their atoms. The insulator's edges are medians over 6 cells of the glass alone, which PET-MAD quenched and r²SCAN relaxed. They are from PBE0 with 1/ε∞ of exact exchange, in one snapshot of PET-MAD's zero-point and 300 K vibrations. The channel's edges are HSE06's at r²SCAN's lattice, with the valence edge raised as spin–orbit coupling raises r²SCAN's. The code is our DFT code, but for the channel's lattice and spin–orbit shift and the glass's ε∞, which are VASP's.", "check_against_measurements": {"summary": "This method failed its check, against internal photoemission from one group on 12 channels and photoemission from seven groups on silicon. Between channels, a change in the insulator's conduction edge over the channel's valence edge was 0.68 eV off (root mean square), where 0.5 was allowed and predicting no change gives 0.70. A change of insulator was 0.69 eV off for electrons, against 0.64, and 0.87 for holes, against 0.92. Without silica, both were about twice as far off as predicting no change. Against internal photoemission, the conduction edges of insulators other than silica lay 0.5 eV too low on silicon, on average, and 0.5 eV too high on germanium. Barriers for holes were 0.7 eV too high on average, and Al₂O₃'s and HfO₂'s on silicon 0.9 to 2.3 eV too high. Nine of the alloy channels weren't compared, SiGe among them. The channel's gap, which the barrier for electrons subtracts, is unchecked, as are the density, the permittivity and the bonds.", "properties": {}}, "caveats": ["The potential feels no long-range field, and it sets where the ions near the interface end up, and so the interface's dipole. Melting eight pairs again in r²SCAN moved their mean barriers by up to 0.7 eV, and the standard errors leave that out.", "A stack has a gap if r²SCAN gives it over 0.3 eV at its one k-point. The others are averaged in, and the mean is unsound if they are the majority.", "By our own rule, a cell is partly crystallised if its cations' strongest Bragg peak is over half a perfect crystal's. Glassy ones have 0.15 to 0.4 of it, and some lie between.", "The hybrid's gaps of these glasses can miss those of real films by about 2 eV either way. Silica's is 9.9 eV against a measured 8.9 (Afanas'ev and Stesmans, 2000)."], "this_stack": {"electron_barrier_ev": 2.738, "hole_barrier_ev": 1.733, "r2scan_gap_at_one_k_point_ev": 1.184}, "mean_of_all_stacks": {"electron_barrier_ev": 2.784, "hole_barrier_ev": 1.686, "percent_with_a_gap": 90.0}, "partly_crystallised": false, "strongest_bragg_peak_of_the_cations": 0.143, "mean_atom_of_the_channel_faces": {"bonds_to_insulator_anions": 2.062, "bonds_to_insulator_cations": 0.562, "bonds_along_the_face": 0.0, "share_with_under_four_bonds": 0.0}, "largest_force_left_ev_angstrom": 0.268, "quench_ps": 13.8, "structure_from_learned_potential": {"lattice_angstrom": [[12.219, 0.0, 0.0], [0.0, 12.219, 0.0], [0.0, 0.0, 35.518]], "sites_fractional": [["In", 0.0042, 0.9918, 0.4216], ["In", 0.2757, 0.2682, 0.4355], ["In", 0.973, 0.4983, 0.4223], ["In", 0.3257, 0.7791, 0.449], ["In", 0.4817, 0.016, 0.4305], ["In", 0.7549, 0.2872, 0.4237], ["In", 0.4811, 0.4899, 0.4223], ["In", 0.7641, 0.7742, 0.4378], ["As", 0.1292, 0.3775, 0.3917], ["As", 0.3637, 0.1327, 0.3854], ["As", 0.1453, 0.8654, 0.3888], ["As", 0.3675, 0.6413, 0.3899], ["As", 0.6196, 0.3816, 0.3793], ["As", 0.8706, 0.1311, 0.3888], ["As", 0.6223, 0.8832, 0.3933], ["As", 0.8636, 0.6434, 0.385], ["In", 0.0043, 0.2525, 0.3452], ["In", 0.2458, 0.997, 0.3429], ["In", 0.0073, 0.7573, 0.3441], ["In", 0.2478, 0.5034, 0.3452], ["In", 0.4968, 0.2456, 0.3419], ["In", 0.7472, 0.0002, 0.3452], ["In", 0.5044, 0.7542, 0.3457], ["In", 0.7543, 0.5071, 0.3415], ["As", 0.125, 0.125, 0.301], ["As", 0.375, 0.375, 0.301], ["As", 0.125, 0.625, 0.301], ["As", 0.375, 0.875, 0.301], ["As", 0.625, 0.125, 0.301], ["As", 0.875, 0.375, 0.301], ["As", 0.625, 0.625, 0.301], ["As", 0.875, 0.875, 0.301], ["In", 0.0, 0.0, 0.258], ["In", 0.25, 0.25, 0.258], ["In", 0.0, 0.5, 0.258], ["In", 0.25, 0.75, 0.258], ["In", 0.5, 0.0, 0.258], ["In", 0.75, 0.25, 0.258], ["In", 0.5, 0.5, 0.258], ["In", 0.75, 0.75, 0.258], ["As", 0.125, 0.375, 0.215], ["As", 0.375, 0.125, 0.215], ["As", 0.125, 0.875, 0.215], ["As", 0.375, 0.625, 0.215], ["As", 0.625, 0.375, 0.215], ["As", 0.875, 0.125, 0.215], ["As", 0.625, 0.875, 0.215], ["As", 0.875, 0.625, 0.215], ["In", 0.0, 0.25, 0.172], ["In", 0.25, 0.0, 0.172], ["In", 0.0, 0.75, 0.172], ["In", 0.25, 0.5, 0.172], ["In", 0.5, 0.25, 0.172], ["In", 0.75, 0.0, 0.172], ["In", 0.5, 0.75, 0.172], ["In", 0.75, 0.5, 0.172], ["As", 0.125, 0.125, 0.129], ["As", 0.375, 0.375, 0.129], ["As", 0.125, 0.625, 0.129], ["As", 0.375, 0.875, 0.129], ["As", 0.625, 0.125, 0.129], ["As", 0.875, 0.375, 0.129], ["As", 0.625, 0.625, 0.129], ["As", 0.875, 0.875, 0.129], ["In", 0.0023, 0.997, 0.0844], ["In", 0.2508, 0.2529, 0.0852], ["In", 0.0038, 0.4982, 0.0875], ["In", 0.2448, 0.7521, 0.0851], ["In", 0.4992, 0.0023, 0.0883], ["In", 0.759, 0.2416, 0.0839], ["In", 0.5059, 0.4964, 0.0849], ["In", 0.7423, 0.7556, 0.086], ["As", 0.1292, 0.3851, 0.0415], ["As", 0.3842, 0.1268, 0.0432], ["As", 0.1146, 0.8654, 0.0365], ["As", 0.3873, 0.641, 0.0442], ["As", 0.6308, 0.366, 0.0396], ["As", 0.8923, 0.1226, 0.0382], ["As", 0.6285, 0.894, 0.0433], ["As", 0.8748, 0.6243, 0.0472], ["In", 0.027, 0.2479, 0.994], ["In", 0.2473, 0.0068, 0.0022], ["In", 0.9596, 0.7511, 0.9947], ["In", 0.2629, 0.5188, 0.0033], ["In", 0.5559, 0.196, 0.9989], ["In", 0.7626, 0.9974, 0.9935], ["In", 0.4793, 0.7983, 0.0017], ["In", 0.7992, 0.4626, 0.0063], ["Mg", 0.3666, 0.4967, 0.9287], ["Mg", 0.5254, 0.7274, 0.7177], ["Sc", 0.92, 0.9889, 0.6503], ["Mg", 0.733, 0.6367, 0.7408], ["Mg", 0.8464, 0.5385, 0.7978], ["Mg", 0.019, 0.306, 0.8853], ["O", 0.3481, 0.0802, 0.6834], ["Mg", 0.0342, 0.7575, 0.7949], ["O", 0.5797, 0.5016, 0.4679], ["O", 0.8634, 0.2608, 0.8902], ["O", 0.9911, 0.6367, 0.9509], ["O", 0.1691, 0.6883, 0.881], ["O", 0.6765, 0.1788, 0.817], ["O", 0.0779, 0.1672, 0.5597], ["O", 0.0226, 0.3442, 0.5098], ["O", 0.0969, 0.2895, 0.8378], ["N", 0.7277, 0.7194, 0.4916], ["N", 0.7704, 0.2506, 0.7383], ["O", 0.197, 0.1046, 0.8012], ["O", 0.5903, 0.1925, 0.671], ["Mg", 0.0962, 0.3564, 0.5598], ["Mg", 0.3047, 0.3707, 0.6256], ["O", 0.8015, 0.9611, 0.7768], ["Mg", 0.8869, 0.2497, 0.7887], ["Mg", 0.4337, 0.5111, 0.7104], ["O", 0.2661, 0.6202, 0.9504], ["O", 0.6099, 0.9766, 0.642], ["Mg", 0.8702, 0.6409, 0.5075], ["Mg", 0.3126, 0.952, 0.5824], ["Sc", 0.3852, 0.6995, 0.6354], ["Sc", 0.1835, 0.0827, 0.6623], ["Mg", 0.4315, 0.7495, 0.5467], ["O", 0.0006, 0.5929, 0.4714], ["Mg", 0.7847, 0.2569, 0.9422], ["O", 0.4491, 0.1931, 0.9524], ["Mg", 0.309, 0.2441, 0.9686], ["Sc", 0.6785, 0.1335, 0.5058], ["Mg", 0.6985, 0.8141, 0.7881], ["O", 0.5872, 0.0608, 0.738], ["Mg", 0.0842, 0.1235, 0.8389], ["O", 0.5263, 0.8786, 0.5373], ["Mg", 0.6564, 0.478, 0.9256], ["Mg", 0.7275, 0.7315, 0.9495], ["Mg", 0.2922, 0.6158, 0.8513], ["Sc", 0.6433, 0.9174, 0.8786], ["O", 0.9792, 0.853, 0.7504], ["Mg", 0.5613, 0.9083, 0.5933], ["O", 0.4675, 0.7547, 0.7712], ["O", 0.8815, 0.5484, 0.7435], ["O", 0.8135, 0.5527, 0.6691], ["Mg", 0.8562, 0.4344, 0.7057], ["Mg", 0.0946, 0.4976, 0.503], ["Mg", 0.7542, 0.7668, 0.617], ["N", 0.1701, 0.1444, 0.9711], ["Mg", 0.3303, 0.242, 0.6928], ["Mg", 0.2432, 0.1683, 0.5748], ["O", 0.7594, 0.9915, 0.5064], ["Mg", 0.2241, 0.3894, 0.8445], ["O", 0.3753, 0.5361, 0.609], ["O", 0.6832, 0.7488, 0.8927], ["O", 0.2774, 0.6791, 0.5467], ["O", 0.0456, 0.1278, 0.8916], ["O", 0.1486, 0.4802, 0.7239], ["Mg", 0.4369, 0.3837, 0.7878], ["Mg", 0.5434, 0.5953, 0.795], ["O", 0.5323, 0.0189, 0.8998], ["N", 0.5952, 0.9134, 0.8215], ["Sc", 0.1956, 0.5915, 0.6751], ["Sc", 0.7781, 0.0218, 0.5675], ["O", 0.1682, 0.4746, 0.6355], ["Mg", 0.96, 0.9694, 0.7906], ["O", 0.6186, 0.7214, 0.6424], ["Mg", 0.6488, 0.8563, 0.6769], ["N", 0.6849, 0.796, 0.7295], ["Sc", 0.9032, 0.5069, 0.9305], ["Sc", 0.256, 0.9533, 0.7932], ["N", 0.7083, 0.6425, 0.7997], ["N", 0.8998, 0.3647, 0.967], ["O", 0.8113, 0.379, 0.8114], ["N", 0.3554, 0.6599, 0.696], ["O", 0.9327, 0.9729, 0.5527], ["Mg", 0.5481, 0.3556, 0.4852], ["Sc", 0.4956, 0.4576, 0.5797], ["O", 0.4136, 0.3535, 0.4519], ["Mg", 0.6778, 0.8534, 0.5208], ["O", 0.2466, 0.3281, 0.5712], ["Mg", 0.1466, 0.2494, 0.7843], ["Mg", 0.1134, 0.8223, 0.7229], ["N", 0.2233, 0.6936, 0.6281], ["O", 0.5621, 0.4297, 0.818], ["O", 0.3162, 0.3995, 0.9673], ["O", 0.2904, 0.3335, 0.7982], ["Sc", 0.9272, 0.5217, 0.5823], ["O", 0.0224, 0.1033, 0.673], ["O", 0.8331, 0.2091, 0.5357], ["O", 0.3576, 0.9462, 0.4679], ["Sc", 0.655, 0.5691, 0.6592], ["Mg", 0.3568, 0.5808, 0.5113], ["O", 0.2003, 0.2607, 0.6575], ["Sc", 0.7507, 0.3487, 0.864], ["O", 0.455, 0.6373, 0.8404], ["O", 0.4201, 0.8016, 0.8936], ["O", 0.5913, 0.5687, 0.7124], ["O", 0.972, 0.3406, 0.6848], ["Sc", 0.9185, 0.1966, 0.7076], ["O", 0.6961, 0.2824, 0.48], ["Mg", 0.6005, 0.221, 0.7241], ["Mg", 0.4837, 0.4886, 0.8622], ["Sc", 0.9255, 0.2034, 0.5811], ["O", 0.5424, 0.0894, 0.4786], ["O", 0.849, 0.4988, 0.535], ["Mg", 0.4522, 0.005, 0.5147], ["O", 0.012, 0.2442, 0.7526], ["O", 0.0525, 0.0413, 0.478], ["O", 0.8726, 0.3849, 0.4494], ["Mg", 0.0804, 0.9994, 0.5751], ["O", 0.6548, 0.3178, 0.9111], ["O", 0.3785, 0.085, 0.5569], ["O", 0.0407, 0.4743, 0.896], ["O", 0.1728, 0.9163, 0.6798], ["O", 0.7585, 0.5645, 0.9574], ["O", 0.3918, 0.5272, 0.7647], ["O", 0.7791, 0.5025, 0.8845], ["Mg", 0.4897, 0.2012, 0.5672], ["O", 0.207, 0.0462, 0.6094], ["O", 0.0832, 0.8995, 0.8205], ["Mg", 0.9179, 0.9542, 0.4992], ["Mg", 0.1424, 0.0549, 0.9244], ["Mg", 0.4004, 0.9505, 0.9172], ["O", 0.4784, 0.3378, 0.5339], ["O", 0.4999, 0.5912, 0.5443], ["O", 0.604, 0.4557, 0.6241], ["O", 0.2967, 0.8222, 0.8252], ["Mg", 0.126, 0.5972, 0.9247], ["Mg", 0.1171, 0.3232, 0.7141], ["Mg", 0.9098, 0.6831, 0.6607], ["O", 0.0173, 0.8909, 0.6144], ["O", 0.624, 0.1062, 0.5581], ["Mg", 0.9365, 0.816, 0.5727], ["Mg", 0.8352, 0.8746, 0.7239], ["Mg", 0.7095, 0.1008, 0.6511], ["O", 0.1765, 0.8021, 0.4767], ["Sc", 0.8554, 0.3546, 0.5054], ["Mg", 0.5171, 0.9189, 0.7556], ["O", 0.4029, 0.0284, 0.7832], ["Sc", 0.456, 0.8019, 0.8325], ["Mg", 0.7547, 0.0404, 0.8223], ["O", 0.1953, 0.9257, 0.5438], ["O", 0.3287, 0.4674, 0.8764], ["O", 0.2365, 0.2378, 0.7359], ["O", 0.8196, 0.0394, 0.696], ["N", 0.8401, 0.0978, 0.6153], ["Mg", 0.532, 0.6976, 0.9097], ["Mg", 0.2883, 0.7759, 0.9299], ["Sc", 0.3135, 0.7073, 0.753], ["O", 0.5173, 0.5378, 0.9131], ["Mg", 0.5748, 0.1595, 0.9206], ["O", 0.4801, 0.8834, 0.7004], ["Mg", 0.1246, 0.8122, 0.6428], ["O", 0.1856, 0.5309, 0.8204], ["O", 0.4145, 0.374, 0.683], ["O", 0.9263, 0.1088, 0.8199], ["O", 0.2491, 0.4727, 0.5025], ["O", 0.261, 0.867, 0.7458], ["O", 0.5009, 0.2517, 0.7672], ["Mg", 0.1587, 0.7739, 0.5315], ["Mg", 0.5335, 0.3262, 0.6492], ["Mg", 0.5463, 0.1018, 0.7949], ["O", 0.8327, 0.831, 0.663], ["Mg", 0.236, 0.479, 0.7717], ["O", 0.2347, 0.2148, 0.4891], ["Mg", 0.743, 0.0733, 0.7426], ["O", 0.4312, 0.7024, 0.4857], ["Mg", 0.0691, 0.3499, 0.6418], ["Mg", 0.6655, 0.3188, 0.7896], ["O", 0.5734, 0.7433, 0.9596], ["Mg", 0.0808, 0.1897, 0.5024], ["O", 0.728, 0.866, 0.5762], ["O", 0.0553, 0.6898, 0.6858], ["Mg", 0.2005, 0.9656, 0.4892], ["O", 0.7775, 0.0031, 0.8748], ["O", 0.4444, 0.3023, 0.6065], ["Mg", 0.0292, 0.7521, 0.468], ["Sc", 0.2199, 0.5768, 0.5886], ["Mg", 0.317, 0.3359, 0.5175], ["Mg", 0.0349, 0.5921, 0.735], ["O", 0.1441, 0.6879, 0.7594], ["Mg", 0.5832, 0.6317, 0.4964], ["O", 0.9716, 0.3573, 0.5974], ["O", 0.8864, 0.6769, 0.6024], ["Mg", 0.0634, 0.5761, 0.8511], ["N", 0.6891, 0.1317, 0.9651], ["O", 0.9505, 0.6428, 0.8223], ["O", 0.4141, 0.8321, 0.6001], ["O", 0.2275, 0.9284, 0.907], ["Mg", 0.1753, 0.8417, 0.8626], ["Mg", 0.3386, 0.1788, 0.774], ["O", 0.0749, 0.5268, 0.5596], ["O", 0.9903, 0.7562, 0.5246], ["Mg", 0.5092, 0.0437, 0.6817], ["Mg", 0.8936, 0.1059, 0.8773], ["Mg", 0.3244, 0.924, 0.6995], ["Mg", 0.7488, 0.6482, 0.8557], ["O", 0.8296, 0.8442, 0.9718], ["O", 0.3559, 0.887, 0.9698], ["O", 0.9182, 0.8623, 0.4513]]}, "structure_after_r2scan": {"lattice_angstrom": [[12.219, 0.0, 0.0], [0.0, 12.219, 0.0], [0.0, 0.0, 35.518]], "sites_fractional": [["In", 0.0029, 0.984, 0.4229], ["In", 0.272, 0.2707, 0.4371], ["In", 0.9702, 0.4959, 0.4233], ["In", 0.3282, 0.7675, 0.4512], ["In", 0.4753, 0.0111, 0.4323], ["In", 0.7513, 0.2853, 0.4233], ["In", 0.4839, 0.4833, 0.4222], ["In", 0.7614, 0.7691, 0.4395], ["As", 0.127, 0.3767, 0.392], ["As", 0.3596, 0.1302, 0.3867], ["As", 0.1446, 0.8615, 0.3887], ["As", 0.369, 0.6373, 0.3908], ["As", 0.6198, 0.3795, 0.3777], ["As", 0.8706, 0.1271, 0.3902], ["As", 0.6204, 0.8812, 0.3944], ["As", 0.8627, 0.642, 0.3856], ["In", 0.0023, 0.2498, 0.346], ["In", 0.2449, 0.9957, 0.3436], ["In", 0.006, 0.7559, 0.3446], ["In", 0.2473, 0.5023, 0.3459], ["In", 0.4931, 0.2413, 0.3428], ["In", 0.746, 0.9983, 0.3461], ["In", 0.5042, 0.7531, 0.3465], ["In", 0.7549, 0.5072, 0.3417], ["As", 0.125, 0.125, 0.301], ["As", 0.375, 0.375, 0.301], ["As", 0.125, 0.625, 0.301], ["As", 0.375, 0.875, 0.301], ["As", 0.625, 0.125, 0.301], ["As", 0.875, 0.375, 0.301], ["As", 0.625, 0.625, 0.301], ["As", 0.875, 0.875, 0.301], ["In", 0.0, 0.0, 0.258], ["In", 0.25, 0.25, 0.258], ["In", 0.0, 0.5, 0.258], ["In", 0.25, 0.75, 0.258], ["In", 0.5, 0.0, 0.258], ["In", 0.75, 0.25, 0.258], ["In", 0.5, 0.5, 0.258], ["In", 0.75, 0.75, 0.258], ["As", 0.125, 0.375, 0.215], ["As", 0.375, 0.125, 0.215], ["As", 0.125, 0.875, 0.215], ["As", 0.375, 0.625, 0.215], ["As", 0.625, 0.375, 0.215], ["As", 0.875, 0.125, 0.215], ["As", 0.625, 0.875, 0.215], ["As", 0.875, 0.625, 0.215], ["In", 0.0, 0.25, 0.172], ["In", 0.25, 0.0, 0.172], ["In", 0.0, 0.75, 0.172], ["In", 0.25, 0.5, 0.172], ["In", 0.5, 0.25, 0.172], ["In", 0.75, 0.0, 0.172], ["In", 0.5, 0.75, 0.172], ["In", 0.75, 0.5, 0.172], ["As", 0.125, 0.125, 0.129], ["As", 0.375, 0.375, 0.129], ["As", 0.125, 0.625, 0.129], ["As", 0.375, 0.875, 0.129], ["As", 0.625, 0.125, 0.129], ["As", 0.875, 0.375, 0.129], ["As", 0.625, 0.625, 0.129], ["As", 0.875, 0.875, 0.129], ["In", 0.0023, 0.9953, 0.0836], ["In", 0.2501, 0.2531, 0.085], ["In", 0.0028, 0.4985, 0.0872], ["In", 0.2439, 0.7514, 0.0844], ["In", 0.4998, 0.0012, 0.0884], ["In", 0.7569, 0.2418, 0.0831], ["In", 0.506, 0.4949, 0.0846], ["In", 0.7462, 0.7509, 0.0862], ["As", 0.1204, 0.3772, 0.0412], ["As", 0.3796, 0.1226, 0.0439], ["As", 0.1087, 0.8579, 0.0357], ["As", 0.3787, 0.63, 0.0434], ["As", 0.6245, 0.3619, 0.0387], ["As", 0.8858, 0.1164, 0.0379], ["As", 0.6257, 0.8847, 0.0448], ["As", 0.8725, 0.619, 0.0457], ["In", 0.0188, 0.2401, 0.9926], ["In", 0.24, 0.0038, 0.0035], ["In", 0.9523, 0.7411, 0.9912], ["In", 0.2476, 0.5113, 0.0023], ["In", 0.5472, 0.1887, 0.9987], ["In", 0.7527, 0.987, 0.9941], ["In", 0.4725, 0.7886, 0.0052], ["In", 0.7946, 0.4567, 0.0055], ["Mg", 0.3493, 0.4918, 0.9294], ["Mg", 0.5193, 0.7133, 0.7178], ["Sc", 0.9137, 0.9701, 0.6499], ["Mg", 0.7247, 0.6144, 0.74], ["Mg", 0.8292, 0.5107, 0.7968], ["Mg", 0.9994, 0.292, 0.8827], ["O", 0.3387, 0.0653, 0.6892], ["Mg", 0.032, 0.7422, 0.7917], ["O", 0.5757, 0.4906, 0.4695], ["O", 0.8453, 0.244, 0.8904], ["O", 0.9763, 0.6264, 0.9473], ["O", 0.1467, 0.6551, 0.8717], ["O", 0.6668, 0.1544, 0.8271], ["O", 0.0849, 0.1569, 0.5593], ["O", 0.0215, 0.3291, 0.5081], ["O", 0.0885, 0.2729, 0.8371], ["N", 0.7267, 0.7053, 0.4923], ["N", 0.766, 0.2035, 0.7442], ["O", 0.1837, 0.0835, 0.8004], ["O", 0.584, 0.1707, 0.6732], ["Mg", 0.0907, 0.3339, 0.5594], ["Mg", 0.304, 0.359, 0.6299], ["O", 0.7974, 0.9335, 0.7789], ["Mg", 0.8868, 0.2291, 0.7886], ["Mg", 0.4338, 0.4895, 0.7111], ["O", 0.2463, 0.6141, 0.9493], ["O", 0.6047, 0.9536, 0.643], ["Mg", 0.8698, 0.6301, 0.5087], ["Mg", 0.3128, 0.938, 0.5835], ["Sc", 0.3705, 0.6742, 0.6376], ["Sc", 0.1768, 0.0624, 0.6635], ["Mg", 0.4238, 0.7299, 0.5489], ["O", 0.0012, 0.5845, 0.4734], ["Mg", 0.7759, 0.2471, 0.9424], ["O", 0.4398, 0.173, 0.9523], ["Mg", 0.2999, 0.2339, 0.9658], ["Sc", 0.6848, 0.1212, 0.5046], ["Mg", 0.6908, 0.7955, 0.7873], ["O", 0.5769, 0.0321, 0.7401], ["Mg", 0.0763, 0.1055, 0.8404], ["O", 0.531, 0.8566, 0.5432], ["Mg", 0.6419, 0.4631, 0.9279], ["Mg", 0.7142, 0.722, 0.9492], ["Mg", 0.2804, 0.5932, 0.8468], ["Sc", 0.6464, 0.8973, 0.8765], ["O", 0.9786, 0.8422, 0.7493], ["Mg", 0.5552, 0.857, 0.6012], ["O", 0.4578, 0.7322, 0.7718], ["O", 0.8688, 0.5216, 0.7423], ["O", 0.8105, 0.5405, 0.6623], ["Mg", 0.8671, 0.4346, 0.6982], ["Mg", 0.0956, 0.4811, 0.5027], ["Mg", 0.7612, 0.7398, 0.6142], ["N", 0.161, 0.1343, 0.9705], ["Mg", 0.3224, 0.227, 0.6969], ["Mg", 0.2487, 0.1586, 0.5767], ["O", 0.7598, 0.9743, 0.5077], ["Mg", 0.2243, 0.3635, 0.8457], ["O", 0.3692, 0.5139, 0.611], ["O", 0.6654, 0.7295, 0.8923], ["O", 0.2699, 0.6552, 0.5473], ["O", 0.0349, 0.1159, 0.8926], ["O", 0.1398, 0.4588, 0.7266], ["Mg", 0.455, 0.3524, 0.797], ["Mg", 0.5264, 0.5886, 0.793], ["O", 0.5458, 0.0019, 0.9014], ["N", 0.5839, 0.8913, 0.8214], ["Sc", 0.1768, 0.5728, 0.6789], ["Sc", 0.7674, 0.0072, 0.5687], ["O", 0.1576, 0.4537, 0.6387], ["Mg", 0.9567, 0.9528, 0.79], ["O", 0.6172, 0.7105, 0.6358], ["Mg", 0.6616, 0.8348, 0.6756], ["N", 0.6836, 0.7741, 0.7284], ["Sc", 0.8871, 0.495, 0.9274], ["Sc", 0.242, 0.9304, 0.7945], ["N", 0.6951, 0.6191, 0.799], ["N", 0.8903, 0.3572, 0.9662], ["O", 0.8041, 0.3527, 0.8124], ["N", 0.3425, 0.6342, 0.6985], ["O", 0.9323, 0.9844, 0.5545], ["Mg", 0.5449, 0.3425, 0.4852], ["Sc", 0.489, 0.438, 0.5804], ["O", 0.4204, 0.341, 0.4482], ["Mg", 0.6803, 0.8364, 0.5227], ["O", 0.2431, 0.3212, 0.5732], ["Mg", 0.1361, 0.2279, 0.7853], ["Mg", 0.1061, 0.801, 0.7202], ["N", 0.2147, 0.669, 0.6284], ["O", 0.5707, 0.3889, 0.8331], ["O", 0.3058, 0.3901, 0.9675], ["O", 0.3141, 0.2939, 0.8096], ["Sc", 0.9263, 0.5004, 0.5827], ["O", 0.0154, 0.0789, 0.6752], ["O", 0.8316, 0.198, 0.5334], ["O", 0.3608, 0.9324, 0.4703], ["Sc", 0.6493, 0.556, 0.6558], ["Mg", 0.3544, 0.5633, 0.5113], ["O", 0.189, 0.2402, 0.6636], ["Sc", 0.7188, 0.3282, 0.8629], ["O", 0.4487, 0.6198, 0.8418], ["O", 0.4049, 0.7937, 0.896], ["O", 0.5862, 0.556, 0.7081], ["O", 0.9615, 0.3166, 0.6841], ["Sc", 0.908, 0.1733, 0.7086], ["O", 0.694, 0.2721, 0.4789], ["Mg", 0.5991, 0.1892, 0.7266], ["Mg", 0.4729, 0.4729, 0.8663], ["Sc", 0.9236, 0.1759, 0.5782], ["O", 0.5446, 0.0733, 0.4801], ["O", 0.8473, 0.4854, 0.5352], ["Mg", 0.463, 0.9872, 0.5183], ["O", 0.0094, 0.2213, 0.7515], ["O", 0.0559, 0.0266, 0.4788], ["O", 0.8687, 0.3824, 0.4488], ["Mg", 0.0843, 0.9884, 0.5754], ["O", 0.6408, 0.3041, 0.9151], ["O", 0.3787, 0.07, 0.5574], ["O", 0.0219, 0.4573, 0.893], ["O", 0.1708, 0.8973, 0.6785], ["O", 0.7446, 0.5559, 0.9574], ["O", 0.41, 0.4859, 0.7672], ["O", 0.7583, 0.4849, 0.8849], ["Mg", 0.4905, 0.1858, 0.5667], ["O", 0.2088, 0.0361, 0.6104], ["O", 0.0754, 0.8789, 0.8201], ["Mg", 0.921, 0.9384, 0.5018], ["Mg", 0.1212, 0.0324, 0.9264], ["Mg", 0.4366, 0.9255, 0.9275], ["O", 0.4738, 0.3238, 0.5341], ["O", 0.4959, 0.5735, 0.5463], ["O", 0.5979, 0.4351, 0.6248], ["O", 0.2843, 0.7982, 0.8261], ["Mg", 0.1097, 0.587, 0.9197], ["Mg", 0.109, 0.3047, 0.7136], ["Mg", 0.912, 0.6681, 0.6586], ["O", 0.0157, 0.8802, 0.6135], ["O", 0.6252, 0.0994, 0.556], ["Mg", 0.9279, 0.813, 0.5724], ["Mg", 0.8361, 0.8479, 0.7235], ["Mg", 0.7012, 0.08, 0.6516], ["O", 0.1772, 0.7885, 0.4777], ["Sc", 0.8547, 0.3435, 0.5046], ["Mg", 0.4967, 0.8998, 0.758], ["O", 0.3931, 0.0065, 0.7886], ["Sc", 0.4437, 0.7877, 0.8353], ["Mg", 0.7617, 0.0261, 0.8223], ["O", 0.1965, 0.9087, 0.5452], ["O", 0.3151, 0.4564, 0.8777], ["O", 0.2416, 0.2556, 0.7434], ["O", 0.8099, 0.0104, 0.6955], ["N", 0.8319, 0.0831, 0.6162], ["Mg", 0.5159, 0.6878, 0.912], ["Mg", 0.2734, 0.7774, 0.935], ["Sc", 0.3007, 0.688, 0.753], ["O", 0.5033, 0.5292, 0.917], ["Mg", 0.5703, 0.1479, 0.9208], ["O", 0.4678, 0.8626, 0.7018], ["Mg", 0.1189, 0.7927, 0.6416], ["O", 0.1879, 0.4933, 0.813], ["O", 0.4047, 0.3561, 0.682], ["O", 0.9217, 0.0912, 0.8202], ["O", 0.2504, 0.4539, 0.4987], ["O", 0.2543, 0.849, 0.7466], ["O", 0.5132, 0.2281, 0.771], ["Mg", 0.156, 0.7581, 0.5326], ["Mg", 0.5275, 0.3041, 0.6503], ["Mg", 0.5433, 0.0685, 0.8022], ["O", 0.8292, 0.8096, 0.6611], ["Mg", 0.2566, 0.4194, 0.7678], ["O", 0.2362, 0.205, 0.4893], ["Mg", 0.7337, 0.0344, 0.7425], ["O", 0.4291, 0.6904, 0.4889], ["Mg", 0.0619, 0.325, 0.6413], ["Mg", 0.6703, 0.2733, 0.7901], ["O", 0.5605, 0.7611, 0.958], ["Mg", 0.0831, 0.1753, 0.5018], ["O", 0.7506, 0.8438, 0.5751], ["O", 0.0521, 0.6872, 0.6815], ["Mg", 0.2037, 0.9508, 0.4908], ["O", 0.7856, 0.9717, 0.8729], ["O", 0.4384, 0.2808, 0.6071], ["Mg", 0.0284, 0.7441, 0.4679], ["Sc", 0.2134, 0.5506, 0.5897], ["Mg", 0.3128, 0.3216, 0.5198], ["Mg", 0.0351, 0.5459, 0.757], ["O", 0.1368, 0.6725, 0.7564], ["Mg", 0.5811, 0.6195, 0.4984], ["O", 0.9665, 0.3333, 0.5965], ["O", 0.8951, 0.659, 0.6001], ["Mg", 0.0605, 0.5392, 0.8444], ["N", 0.6818, 0.1228, 0.9667], ["O", 0.9664, 0.5979, 0.8067], ["O", 0.4007, 0.8087, 0.6023], ["O", 0.1768, 0.8891, 0.9121], ["Mg", 0.1561, 0.8138, 0.8635], ["Mg", 0.3363, 0.1589, 0.7801], ["O", 0.0724, 0.5051, 0.5591], ["O", 0.9841, 0.7615, 0.5235], ["Mg", 0.5027, 0.0191, 0.6841], ["Mg", 0.8832, 0.0916, 0.8787], ["Mg", 0.3156, 0.9055, 0.7005], ["Mg", 0.706, 0.6166, 0.8559], ["O", 0.8172, 0.833, 0.972], ["O", 0.3504, 0.8825, 0.9729], ["O", 0.9167, 0.8544, 0.4513]]}, "definitions": "The barrier for holes is the channel's valence edge less the insulator's, and that for electrons is the insulator's conduction edge less the channel's. By our own rule, the glass's valence edge passes over one filled level for every 20 anions, which in oxides usually puts it 0.2 to 0.7 eV under the highest, and with nitrogen can put it further. Its conduction edge passes over up to as many empty levels that are spread over fewer than ten atoms.", "run_times": ["r²SCAN and HSE06 on the channel's crystal in our DFT code (8 atoms): 52 s on 16 vCPUs (AMD EPYC).", "melt, quench and vibrations of the glass with PET-MAD, 6 runs (123 atoms): 1,158 to 2,441 s each on 4 vCPUs (AMD EPYC, Intel Xeon).", "r²SCAN relaxation of the glass in our DFT code, 6 runs (123 atoms): 142 to 513 s each on 16 vCPUs (Intel Xeon).", "levels of the glass in our DFT code, once with HSE06 and twice with dielectric-dependent PBE0, 6 runs (123 atoms): 346 to 583 s each on 16 vCPUs (AMD EPYC).", "melt and quench of the insulator on the channel with PET-MAD, 10 runs (294 atoms): 1,305 to 1,691 s each on 16 vCPUs (AMD EPYC).", "r²SCAN relaxation of the stack in our DFT code, 10 runs (294 atoms): 395 to 929 s each on 16 vCPUs (AMD EPYC, Intel Xeon)."]}